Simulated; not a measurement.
{"formula": "ZnIn2TeSe3", "space_group": "P1", "property": "point defect", "of": {"defect": "Mg on In's site", "site": ["In", "1a", 0.4881, 0.5154, 0.0026]}, "method": {"name": "r²SCAN+rVV10 supercell at one k-point, searched from several starting structures in PBEsol, corrected for its size, and set against HSE06's band edges", "program": "VASP 6.6.1, with our DFT code for the band edges and the permittivity, and pydefect 0.10.1 for the correction", "known_error": "Twenty-four acceptors' levels were 0.26 eV from measured ones on average, and mostly too deep, and localised holes were up to 0.8 eV too deep; formation energies were 0.5 eV off for Schottky and Frenkel pairs, nearly all in halides, and a like calculation of neutral oxygen vacancies was 0.8 eV off."}, "notes": ["Charges from +3 to −1 were calculated, in a supercell of 49 atoms whose images lie 11.0 Å apart. There, at one mean-value k-point, away from Γ, VASP relaxed 19 defect structures with PBEsol, and then, with r²SCAN+rVV10, the best at each charge that the defect held. A relaxation stops, often at its first step in the second functional, once it is predicted to gain under 4 meV more in the first or 8 meV in the second, and that gain is counted. One that runs out of steps may have up to 50 meV left. The size correction (after Kumagai and Oba) uses a static permittivity of 10.3 to 11.1 by axis. Of two sites it is on the one that is lowest at a charge of −1, by 0.00 eV in PBEsol. Its other charges were started only there, and on another site its levels may differ.", "Only the nearest neighbours are listed, so longer bonds may be left out.", "The remaining notes are on the crystal's structure and ground state.", "The gap in r²SCAN+rVV10 is typically 20 to 30% too narrow, by our tests."], "caution": "Some of these results are doubtful; see the notes after them.", "values": {"host_band_gap_eV": 1.66, "stable_charges": [0, -1], "further_charges_may_be_stable": true, "transition_levels": [{"charges": "0/-1", "above_valence_band_eV": 0.05, "below_conduction_band_eV": 1.61, "kind": "hole localised at the defect"}], "formation_energy_with_fermi_level_at_valence_band_top_eV": {"+1": 2.36, "0": 1.43, "-1": 1.48}, "formation_energy_with_fermi_level_in_mid_gap_eV": 0.65, "growth_for_these_energies": {"favours_the_defect": "most", "chemical_potentials_from_elements_at_0_K_eV": {"Mg": -2.48, "In": -1.05}, "in_equilibrium_with": ["the phases into which the crystal would decompose, in its place", "solid ZnIn₂Se₄ from the Materials Project", "solid ZnIn₂Te₄ from the Materials Project", "solid In₂Te₅ from the Materials Project", "solid MgSe from the Materials Project", "solid ZnSe from the Materials Project"]}, "unpaired_electrons": {"0": 1, "-1": 0}}, "structure": {"cell": {"a": 5.817, "b": 5.836, "c": 7.105, "alpha": 113.3, "beta": 113.18, "gamma": 90.82}, "sites": [["Zn", "1a", 0, 0, 0], ["In", "1a", 0.2588, 0.7745, 0.5139], ["In", "1a", 0.4881, 0.5154, 0.0026], ["Te", "1a", 0.8619, 0.3536, 0.2822], ["Se", "1a", 0.0892, 0.1414, 0.7466], ["Se", "1a", 0.385, 0.9214, 0.26], ["Se", "1a", 0.6464, 0.6243, 0.7455]], "relaxed_in": "r²SCAN+rVV10", "starting_structure": "a calculated one from the Open Quantum Materials Database"}, "ground_state": {"method": "r²SCAN+rVV10", "program": "our DFT code", "energy_above_hull_meV_per_atom": 9, "magnetic_order": "none"}, "notes_on_the_results": {"notes": ["Aligned by the mean electrostatic potential, HSE06's valence-band top lies 0.23 eV below r²SCAN+rVV10's, and its conduction-band bottom 0.20 eV above r²SCAN+rVV10's, whose gap is 1.23 eV with the supercell's settings. These values leave out spin–orbit coupling, which narrows the ground state's gap by 0.10 eV. Unless it is said below, a deep level stays put while those edges move, so its depth changes by that edge's shift.", "At the level (0/−1) the hole is localised on a single Se (one with 1 In, 1 Mg and 1 Zn neighbours). Its energy is taken from the orbital that it empties, in the distorted cell with that orbital filled, since r²SCAN would spread it out, and moves with the valence-band top from r²SCAN to HSE06. It isn't known whether the defect can turn positive, since no starting structure put a second hole into the first one's distortion.", "At a charge of −1, it has 3 Se at 2.56 Å and 1 Te at 2.78 Å, where In had 3 Se at 2.61 Å and 1 Te at 2.78 Å. At a charge of 0 the defect has the localised hole. 47% of its orbital is on one Se, with 13% on one Te nearby. The Se's bond to Zn, of 2.44 Å, lengthens by 0.04 Å, its bond to In, of 2.57 Å, lengthens by 0.06 Å, and its bond to Mg, of 2.57 Å, lengthens by 0.08 Å. The Se moves 0.32 Å relative to those neighbours.", "These energies put the crystal 9 meV per atom above its competing phases of other formulas, which is within the functional's error, so it is taken as level with them, which narrows the chemical potentials' range or fixes them.", "These further numbers aren't settled. The distortion that traps the hole costs 0.36 eV, so that its light would peak at 1.25 eV.", "With the Fermi level at the valence-band top, the formation energy is 3.11 eV at a charge of +3. By these runs that charge is never stable, and in a larger cell the defect may not keep it.", "With the Fermi level less than 0.18 eV below the conduction-band bottom its energy is below zero, so it would form until it had pushed the Fermi level back."]}, "run_times": {"this_property": ["Our DFT code, r²SCAN single point (7 atoms, 4×4×4 k-mesh): 17 s on 4 vCPUs (AMD EPYC).", "Our DFT code, r²SCAN single point (7 atoms, 240 k-points): 18 s on 16 vCPUs (AMD EPYC).", "Our DFT code, r²SCAN single point with band energies (7 atoms, 4×4×4 k-mesh, bands at 196 k-points): 18 s on 16 vCPUs (AMD EPYC).", "Our DFT code, r²SCAN single point with band energies (7 atoms, 4×4×4 k-mesh, bands at 7 k-points): 17 s on 4 vCPUs (AMD EPYC).", "Our DFT code, HSE06 single point with band energies (7 atoms, 100 k-points, bands at 2 k-points): 4.0 min on 16 vCPUs (AMD EPYC).", "Our DFT code, r²SCAN single point with band energies (7 atoms, 100 k-points, bands at 4 k-points): 18 s on 4 vCPUs (AMD EPYC).", "Our DFT code, r²SCAN DFPT Γ-point phonons, permittivity and Born charges with their ground state (7 atoms, 150 k-points, 648-point k-mesh for the density and further k-points of its own for the field's response): 4.7 min on 16 vCPUs (AMD EPYC).", "pydefect, finite-size charge corrections, 24 runs: 2 to 3 s each on 4 vCPUs, summing to 54 s.", "Its runs, timed or not, include those on the perfect crystal, and any on an element, but not those behind its hull of competing phases."]}}